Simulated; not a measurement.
{"formula": "PbAs2O6", "space_group": "P-31m", "property": "relaxed structure and formation energy", "method": {"name": "r²SCAN", "program": "dft", "known_error": "On oxides and halides in our tests, it missed measured formation enthalpies by 0.07 eV per atom and volumes by 1% on average. Its competing phases and elements may have used any of our builds. Put on one zero, their energies agreed within 0.13 meV per atom in nine of ten, but about one magnetic run in fifty ended in another state."}, "notes": ["A learned potential took the relaxation's first steps, and DFT finished it. No distortion of lower symmetry was looked for, except any that an order of spins or orbitals brings, so the crystal may be unstable against one.", "The values with spin–orbit coupling rest on a further run, with no atom moved. All the others leave it out. In our tests on four compounds of Pb, formation energies lay 0.12 eV per atom below measured enthalpies on average without the coupling, and 0.03 below with it.", "The hull is built from a list of measured and predicted phases of these elements, in the same method. Most of those were relaxed by a learned potential and then loosely by DFT, which in a few left the potential's cell as it was.", "Without spin–orbit coupling, which lowers free atoms of Tl, Pb, Bi and Po, the cohesive energy is too high.", "The formation energy is relative to fcc Pb, black As (not its usual form) and O₂ molecules.", "The gap in r²SCAN is typically 20 to 30% too narrow, by our tests.", "With spin–orbit coupling a gap in r²SCAN is usually too narrow, so it needn't be nearer the real one than the gap without."], "values": {"formation_energy_eV_per_atom": -1.393, "energy_above_hull_meV_per_atom": 0, "cohesive_energy_eV_per_atom": 4.24, "band_gap_eV": 3.03, "gap_is_direct": false, "least_direct_gap_eV": 3.4, "density_g_per_cm3": 6.57, "volume_Å3_per_atom": 12.72, "magnetic_order": "none", "formation_energy_with_spin_orbit_eV_per_atom": -1.351, "band_gap_with_spin_orbit_eV": 2.86, "least_direct_gap_with_spin_orbit_eV": 3.23, "dimensions_of_bonding": 3, "is_polar": false, "nearest_neighbours_Å": {"As–O": 1.84, "Pb–O": 2.55}, "neighbours": {"Pb": "6 O at 2.55 Å [PbO₆ octahedron, angles 79 to 101°]", "As": "6 O at 1.84 Å [AsO₆ octahedron, angles 80 to 99°]", "O": "2 As at 1.84 Å (100° apart) and 1 Pb at 2.55 Å"}, "lowest_mixture_of_other_formulas": [{"formula": "As2O5", "space_group": "P2_12_12_1", "share_of_atoms": 0.518, "formation_energy_eV_per_atom": -1.209, "structure_is_from": "the Materials Project"}, {"formula": "Pb3(AsO4)2", "space_group": "P2_1/c", "share_of_atoms": 0.481, "formation_energy_eV_per_atom": -1.453, "structure_is_from": "the Materials Project"}], "energy_above_that_mixture_meV_per_atom": -67}, "measured": ["Measured: density 6.42 g/cm³ (288 K, specific gravity 15/15 C, crystalline salt).", "Measured: density 6.42 g/cm³ (288 K)."], "structure": {"cell": {"a": 4.889, "c": 5.528}, "sites": [["Pb", "1a", 0, 0, 0], ["As", "2d", "1/3", "2/3", 0.5], ["O", "6k", 0.3841, 0, 0.3127]], "relaxed_in": "r²SCAN", "before_relaxation": {"source": "a calculated one from the Materials Project", "space_group": "P-31m", "cell": {"a": 4.894, "c": 5.517}, "sites": [["Pb", "1a", 0, 0, 0], ["As", "2d", "1/3", "2/3", 0.5], ["O", "6k", 0.3843, 0, 0.3121]]}}, "notes_on_the_results": {"notes": ["Through its 6 O, Pb shares corners with 12 As. Through its 6 O, As shares edges with 3 As, and corners with 6 Pb.", "Another structure of this formula, one built by analogy with a form of SrAs₂O₆, in space group P6_3/mcm, is level with the crystal, and has nearly the same volume.", "The relaxed crystal is itself among the listed phases, one from the Materials Project, and the Materials Project or the COD lists a sample in its space group.", "No moments survive from a start with parallel spins.", "The band gap is indirect, from a point near k = (0.33, 0.33, 0.19) to A. The least direct gap lies at A. Here k is in the reciprocal axes of the conventional cell."]}, "run_times": {"relaxation_and_ground_state": ["r²SCAN single point, 3 runs (9 atoms): from 6 s (81 k-points, spin-polarised) to 8 s (4×4×4 k-mesh) on 4 vCPUs, summing to 20 s.", "r²SCAN relaxation (9 atoms, 81 k-points, 6 steps): 8 s on 4 vCPUs (Intel Xeon 6975P-C).", "r²SCAN single point with band energies, 2 runs (9 atoms, 81 k-points): 11 s (bands at 97 k-points) and 13 s (bands at 9 k-points) on 4 vCPUs.", "r²SCAN+SOC single point with band energies, 2 runs (9 atoms, 4×4×4 k-mesh): 6 s (with a search for the band edges over many further k-points) and 7 s (bands at 11 k-points) on 4 vCPUs (Intel Xeon 6975P-C).", "Together these used 4.3 vCPU-minutes."]}}